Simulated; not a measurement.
{"formula": "Sc5HfC4", "space_group": "C2/m", "property": "electric field gradients and quadrupole couplings", "method": {"name": "r²SCAN", "program": "dft", "known_error": "In our tests on 74 crystals, none a known magnet or with a U, 83 quadrupole couplings lay typically 10% from the measured ones, but small ones can be far off, and in four salts with nearly degenerate d orbitals Fe's Mössbauer splittings were mostly 1.6 to 3 times too large."}, "notes": ["The gradients are for atoms at rest. Vzz is the tensor's principal value of largest size. A coupling is the size of eQVzz/h, for the isotope's tabulated quadrupole moment Q (Stone, IAEA, INDC(NDS)-0833, 2021). A site's number counts its element's sites in the structure's order.", "Spin–orbit coupling is left out, which can move the gradients at and beside Hf. In our tests it moved some heavy elements' by next to nothing, and Bi's in Bi₂Se₃ by over half.", "The gradients are those of the magnetic state, whose order, uneven filling of the orbitals or slight distortion can give a site a gradient or an asymmetry that the structure's symmetry forbids. Where it makes a site's atoms differ, the largest is given. An NQR line leaves out the hyperfine field of that order, which would split it.", "The remaining notes are on the crystal's structure and ground state.", "r²SCAN can give a metal moments that are too large, or that the real one lacks, and can choose the wrong order."], "caution": "Some of these results are doubtful; see the notes after them.", "values": {"sites": {"Sc1": {"Vzz_1e21_V_per_m2": 10.6, "asymmetry": 0.05, "Vzz_axis": "at 90° to its shortest bond (to C)", "isotope": "45Sc", "quadrupole_coupling_size_MHz": 56.5, "highest_NQR_line_MHz": 12.1}, "Sc2": {"Vzz_1e21_V_per_m2": -5.12, "asymmetry": 0.2, "Vzz_axis": "towards a neighbouring C", "isotope": "45Sc", "quadrupole_coupling_size_MHz": 27.2, "highest_NQR_line_MHz": 5.81}, "Sc3": {"Vzz_1e21_V_per_m2": 0.68, "asymmetry": 0.13, "Vzz_axis": "at 51° to its shortest bond (to C)", "isotope": "45Sc", "quadrupole_coupling_size_MHz": 3.59, "highest_NQR_line_MHz": 0.768}, "Hf": {"Vzz_1e21_V_per_m2": -3.37, "asymmetry": 0.2, "isotope": "177Hf", "quadrupole_coupling_size_MHz": 275, "highest_NQR_line_MHz": 58.6}, "C1": {"Vzz_1e21_V_per_m2": 0.64, "asymmetry": 0.75}, "C2": {"Vzz_1e21_V_per_m2": -0.19, "asymmetry": 0.67}}}, "structure": {"cell": {"a": 14.425, "b": 3.318, "c": 6.661, "beta": 102.85}, "sites": [["Sc", "2a", 0, 0, 0], ["Sc", "4i", 0.3327, 0, 0.6442], ["Sc", "4i", 0.3413, 0, 0.1918], ["Hf", "2c", 0, 0, 0.5], ["C", "4i", 0.1667, 0, 0.587], ["C", "4i", 0.4993, 0, 0.752]], "relaxed_in": "r²SCAN", "starting_structure": "a calculated one from the Alexandria database"}, "ground_state": {"method": "r²SCAN", "program": "dft", "energy_above_hull_meV_per_atom": 20, "magnetic_order": "ferromagnetic", "kind_of_order_is_decided_in_this_method": false}, "notes_on_the_results": {"notes": ["At Hf, C1 and C2, a coarser mesh of k-points may change the gradient by up to a quarter, or by 0.04 × 10²¹ V/m² where it is small."]}, "run_times": {"this_property": ["r²SCAN single point with electric field gradients, 2 runs (10 atoms, spin-polarised): 76 s (1,280 k-points) and 2.7 min (3,000 k-points) on 16 vCPUs (AMD EPYC)."]}}